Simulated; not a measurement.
{"film": "amorphous Ga–Zn oxide (Ga:Zn = 5:1)", "defect": "an oxygen vacancy", "method": "Plane-wave PAW DFT in VASP 6.6.1, with the potentials In_d, Ga_d_GW, Zn, O and H, at 450 eV, in a periodic amorphous cell of about 72 metal atoms, made self-consistent at the one k-point (¼, ¼, ¼). Each run begins with a rough one in PBEsol, which in a charged cell gives a BRMIX warning, as it starts from neutral atoms. Every run is a single point at a structure that r²SCAN relaxed in our DFT code, in a cell that a learned potential had quenched. A defect's structure is a minimum from a search about one site. It needn't be the lowest there, nor its charge the stable one. The cell has one defect for about 100 O, and a uniform background cancels any charge. Its O are matched to the perfect film's by the least movement, which also names any vacant site, and a distance from the defect is from the nearest of that site and its H. The O K edge is the absorption of X-rays by one O's 1s electron, in the dipole approximation, as the mean of three polarisations. The cell is made self-consistent, without spin, with a whole 1s electron or half of one taken from that O and from the cell, in the meta-GGA r²SCAN or LAK. With that density held, the empty levels are found at four special k-points. A line's energy is its level, plus the cost in total energy of the whole hole in the same functional, plus one constant for each method, which puts crystalline ZnO's highest peak at 537.6 eV, the median of seven published spectra, which span 1.1 eV. Lines are Gaussians, 1 eV wide at half height, and there are no vibrations or excitations of a second electron. Everything is for 528 to 548 eV. The edge is where the cross-section first reaches 0.25 Mb, the mean energy is weighted by it, and a peak is a maximum that stands out by 3% of the highest. An initial-state shift is the depth of r²SCAN's 1s level with no hole, less the mean in the perfect cell. For that, the levels of the half of the atoms that lie furthest from the defect are aligned with the perfect cell's. The O is the hydroxyl's, or at a vacancy the one within 4 Å whose level the vacancy changes most, up or down. It's compared with the O at the same site of the perfect film. A film's spectrum would be the mean over all its O. The initial-state shifts aren't corrected for the charged defect's periodic images or background. In, Ga and Zn count as bonded to O within 2.65, 2.35 and 2.5 Å, and to H within 2.45, 2.2 and 2.25, and H to O within 1.3.", "film's_making": "The film is modelled by 8 cubic, periodic and stoichiometric cells of 174 atoms, with no surface and no hydrogen of their own. A learned potential cooled each from a melt, at 10 K/ps from 1,900 to 700 K, at no pressure. r²SCAN relaxed the cells to zero pressure, though a cube keeps a shear stress of about 1 GPa, and aged them: it put a vacancy (neutral, and +2) or a proton at each O, or a hydride beside each metal atom, relaxed, undid that and relaxed again, and kept any form that was over 0.04 eV lower with no O–O or metal–metal bond. A wider search can still find lower ones. A sputtered or ALD film isn't made so, and its structure may differ.", "known_errors": "At three sites in r²SCAN with a whole hole, a 3×3×3 mesh in place of the four k-points changed the cross-section by 1% on average, and moved the edge and peaks by at most 0.1 eV, though a faint peak can come or go. No larger cell was tried, and no second code has repeated a spectrum.", "lab_check": "Six measured peaks of crystalline β-Ga₂O₃, In₂O₃ and Mg(OH)₂ were compared with our nearest ones. On the scale that we had fixed beforehand, from the highest peaks of ZnO and MgO, r²SCAN's with a whole hole were 1.0 eV off on average, or 30% of the peaks' spacing, which misses our bar of 15%. That matched different peaks of MgO, so after seeing the spectra we set the scale here on ZnO alone. On it the miss is 0.5 eV (15%) with a whole hole in either functional, which is no fresh test. Half a hole does as well on the oxides, but gives no separate first peak in the hydroxide. The heights weren't checked, and we found no measured spectrum of a film like these or of a defect.", "series": "O K edges: oxygen vacancies in amorphous Ga–Zn oxide (Ga:Zn = 5:1)", "cell": {"name": "cell 5, site 133", "atoms_with_no_defect": "Ga60 Zn12 O102", "side_Å": 12.83, "film's_density_g/cm³": 5.2}, "charge": "+2", "metals_about_the_vacant_site_in_the_perfect_film": "Ga2Zn", "atoms_within_4_Å_of_the_defect_or_described_below,_by_their_numbers_in_this_cell,_xyz_in_Å": "the vacant site: 0.00 0.00 0.00; O 97: 0.42 0.90 1.25; Ga 11: -0.75 1.81 0.06; Ga 4: 1.71 -0.44 1.11; O 132: 1.89 -1.35 -0.59; Zn 71: 0.64 -1.14 -2.12; O 86: 0.27 2.58 -1.23; O 148: -2.14 1.48 -1.25; O 160: -0.08 0.43 -3.01; O 116: 1.30 -1.90 2.08; O 111: -1.35 2.65 1.59; O 172: 2.98 1.08 -1.27; O 121: -1.81 -1.59 2.45; O 137: -0.45 -2.70 -2.29; Ga 56: 0.16 2.26 2.77; Zn 69: -0.12 -1.61 3.31; Ga 13: 2.01 2.54 -1.84; O 96: 3.37 0.20 1.69; Ga 54: -0.43 2.26 -3.05; Ga 5: -3.17 0.16 -2.17; Ga 16: 2.01 -3.30 -0.39; O 164: -3.85 -0.53 0.56; Ga 59: 3.68 -0.68 -1.20", "O": "atom 97", "is": "the most changed O within 4 Å", "neighbours_(and_how_many_O_each_metal_has)": "Ga at 1.86 Å (4 O), Ga at 1.91 Å (4 O), Ga at 2.06 Å (5 O)", "from_the_defect_Å": 1.6, "in_the_perfect_film": "Ga at 1.81 Å (4 O), Ga at 1.92 Å (5 O), Zn at 2.02 Å (4 O)", "moved_from_there_Å": 1.33, "initial-state_shift_in_r²SCAN_eV": 0.87, "of_which_the_change_from_the_perfect_film_eV": 1.32, "absorption_in_the_perfect_film": {"cross-section_in_Mb_at_every_0.5_eV_from_528_eV": {"r²SCAN, whole hole": "0.00 0.00 0.00 0.00 0.00 0.01 0.04 0.11 0.20 0.37 0.61 0.81 0.90 0.95 0.91 0.74 0.59 0.56 0.58 0.63 0.71 0.74 0.76 0.81 0.91 0.89 0.75 0.61 0.49 0.41 0.39 0.41 0.42 0.40 0.40 0.37 0.32 0.30 0.28 0.28 0.30", "r²SCAN, half a hole": "0.00 0.00 0.00 0.00 0.00 0.01 0.05 0.12 0.21 0.35 0.50 0.64 0.81 0.95 0.95 0.80 0.68 0.70 0.71 0.72 0.73 0.73 0.78 0.93 1.09 1.08 0.95 0.84 0.71 0.60 0.59 0.57 0.52 0.51 0.49 0.43 0.39 0.35 0.33 0.33 0.34", "LAK, whole hole": "0.00 0.00 0.00 0.00 0.00 0.01 0.06 0.13 0.22 0.40 0.65 0.82 0.89 0.92 0.83 0.67 0.57 0.55 0.55 0.60 0.67 0.71 0.73 0.78 0.86 0.85 0.72 0.59 0.49 0.41 0.38 0.40 0.41 0.40 0.39 0.36 0.31 0.29 0.27 0.27 0.29"}, "peaks_in_eV_(and_Mb)": {"r²SCAN, whole hole": "534.6 (0.96), 540.2 (0.92), 543.7 (0.42)", "r²SCAN, half a hole": "534.7 (0.98), 540.2 (1.11)", "LAK, whole hole": "534.4 (0.92), 540.2 (0.88), 543.9 (0.41)"}, "edge_eV": {"r²SCAN, whole hole": 532.17, "r²SCAN, half a hole": 532.16, "LAK, whole hole": 532.1}, "mean_energy_eV": {"r²SCAN, whole hole": 538.85, "r²SCAN, half a hole": 539.28, "LAK, whole hole": 538.8}}, "absorption_with_the_defect": {"cross-section_in_Mb_at_every_0.5_eV_from_528_eV": {"r²SCAN, whole hole": "0.00 0.00 0.00 0.00 0.00 0.00 0.00 0.02 0.08 0.20 0.70 1.34 1.40 1.14 1.02 0.88 0.70 0.69 0.71 0.61 0.56 0.56 0.58 0.56 0.51 0.53 0.53 0.47 0.43 0.37 0.35 0.35 0.33 0.34 0.41 0.48 0.48 0.40 0.35 0.34 0.36", "r²SCAN, half a hole": "0.00 0.00 0.00 0.00 0.00 0.00 0.00 0.02 0.08 0.22 0.51 0.87 1.13 1.28 1.31 1.13 0.97 0.93 0.81 0.75 0.73 0.76 0.76 0.68 0.67 0.70 0.65 0.58 0.51 0.47 0.47 0.41 0.38 0.42 0.50 0.57 0.51 0.43 0.39 0.39 0.43", "LAK, whole hole": "0.00 0.00 0.00 0.00 0.00 0.00 0.01 0.05 0.11 0.26 0.83 1.37 1.31 1.09 1.02 0.84 0.66 0.68 0.67 0.56 0.53 0.53 0.54 0.52 0.47 0.51 0.53 0.47 0.41 0.35 0.34 0.34 0.32 0.35 0.43 0.49 0.45 0.37 0.34 0.33 0.36"}, "peaks_in_eV_(and_Mb)": {"r²SCAN, whole hole": "533.8 (1.46), 536.8 (0.72), 545.7 (0.50)", "r²SCAN, half a hole": "534.8 (1.32), 538.8 (0.77), 540.4 (0.70), 545.5 (0.57)", "LAK, whole hole": "533.6 (1.41), 540.8 (0.53), 545.5 (0.49)"}, "edge_eV": {"r²SCAN, whole hole": 532.58, "r²SCAN, half a hole": 532.57, "LAK, whole hole": 532.48}, "mean_energy_eV": {"r²SCAN, whole hole": 538.59, "r²SCAN, half a hole": 538.92, "LAK, whole hole": 538.5}}, "change_from_the_perfect_film_eV": {"edge": {"r²SCAN, whole hole": 0.41, "r²SCAN, half a hole": 0.42, "LAK, whole hole": 0.38}, "mean energy": {"r²SCAN, whole hole": -0.27, "r²SCAN, half a hole": -0.36, "LAK, whole hole": -0.3}}, "run_times": ["r²SCAN ground state, with core levels and field gradients, in VASP, 2 runs (173 to 174 atoms): 496 to 642 s each on 16 vCPUs (AMD EPYC, Intel Xeon).", "r²SCAN single point with a core hole, and its absorption at that density, in VASP, 2 runs (173 to 174 atoms): 1,849 to 2,265 s each on 16 vCPUs (AMD EPYC).", "r²SCAN single point with half a core hole, and its absorption at that density, in VASP, 2 runs (173 to 174 atoms): 2,309 to 2,384 s each on 16 vCPUs (AMD EPYC, Intel Xeon).", "LAK single point with a core hole, and its absorption at that density, in VASP, 2 runs (173 to 174 atoms): 2,851 to 3,373 s each on 16 vCPUs (AMD EPYC).", "LAK ground state, with core levels and field gradients, in VASP, 2 runs (173 to 174 atoms): 611 to 825 s each on 16 vCPUs (AMD EPYC, Intel Xeon)."]}